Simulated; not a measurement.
{"formula": "W5MoAl2", "space_group": "P-4m2", "property": "relaxed structure and formation energy", "method": {"name": "r²SCAN", "program": "our DFT code", "known_error": "On alloys and other crystals with few anions or none in our tests, it missed measured formation enthalpies by 0.05 eV per atom and volumes by 1.5% on average. Its competing phases and elements may have used any of our builds. Put on one zero, their energies agreed within 0.13 meV per atom in nine of ten, but about one magnetic run in fifty ended in another state."}, "notes": ["A learned potential took the relaxation's first steps, and DFT finished it. No distortion of lower symmetry was looked for, except any that an order of spins or orbitals brings, so the crystal may be unstable against one.", "The values with spin–orbit coupling rest on a further run, with no atom moved. All the others leave it out. In our tests on six compounds, our DFT code and VASP differed by 0.01 eV per atom on average in the coupling's effect on the formation energy.", "The hull is built from a list of measured and predicted phases of these elements, in the same method. Most of those were relaxed by a learned potential and then loosely by DFT, which in a few left the potential's cell as it was.", "In our tests the cohesive energies of 22 transition metals missed by 0.4 eV per atom on average, and a compound carries its elements' errors in proportion.", "The states at the Fermi level are averaged over about 0.1 eV.", "A label such as W1 counts that element's sites, in the structure's order.", "The formation energy is relative to bcc W, bcc Mo and fcc Al.", "Our list of phases has no other structure of this formula, so none was compared."], "structure": {"cell": {"a": 4.978, "c": 4.946}, "sites": [["W", "1a", 0, 0, 0], ["W", "4k", 0.2502, 0.5, 0.2484], ["Mo", "1d", 0, 0, 0.5], ["Al", "2g", 0, 0.5, 0.7483]], "relaxed_in": "r²SCAN", "before_relaxation": {"source": "a calculated one from the Open Quantum Materials Database", "space_group": "P-4m2", "cell": {"a": 5.01, "c": 4.977}, "sites": [["W", "1a", 0, 0, 0], ["W", "4k", 0.2501, 0.5, 0.2494], ["Mo", "1d", 0, 0, 0.5], ["Al", "2g", 0, 0.5, 0.7496]]}}, "values": {"formation_energy_eV_per_atom": -0.111, "energy_above_hull_meV_per_atom": 23, "cohesive_energy_eV_per_atom": 6.69, "band_gap_eV": 0.0, "states_at_fermi_level_per_eV_per_atom": 0.41, "unenhanced_sommerfeld_coefficient_mJ_per_K2_per_mol_of_atoms": 0.96, "density_g_per_cm3": 14.48, "volume_Å3_per_atom": 15.32, "magnetic_order": "none", "formation_energy_with_spin_orbit_eV_per_atom": -0.094, "band_gap_with_spin_orbit_eV": 0.0, "states_at_fermi_level_with_spin_orbit_per_eV_per_atom": 0.41, "dimensions_of_bonding": 3, "is_polar": false, "nearest_neighbours_Å": {"W–Mo": 2.47, "W–W": 2.49, "W–Al": 2.77}, "neighbours": {"W1": "2 Mo at 2.47 Å (180° apart), 4 Al at 2.78 Å and 8 W at 3.04 Å", "W2": "8 W (2 at 2.49 and 6 at 3.02 to 3.05 Å), 4 Al (2 at 2.77 and 2 at 2.78 Å) and 2 Mo at 3.05 Å", "Mo": "10 W (2 at 2.47 and 8 at 3.05 Å, the nearest two 180° apart) and 4 Al at 2.78 Å", "Al": "10 W (4 at 2.77 and 6 at 2.78 Å) and 2 Mo at 2.78 Å [icosahedron]"}, "lowest_mixture_of_other_formulas": [{"formula": "W", "share_of_atoms": 0.625}, {"formula": "Mo3Al8", "space_group": "C2/m", "share_of_atoms": 0.327, "formation_energy_eV_per_atom": -0.372, "structure_is_from": "the Materials Project"}, {"formula": "Mo3Al", "space_group": "Pm-3n", "share_of_atoms": 0.048, "formation_energy_eV_per_atom": -0.257, "structure_is_from": "the Materials Project"}], "energy_above_that_mixture_meV_per_atom": 23}, "notes_on_the_results": {"notes": ["No lower state came from starting with parallel or opposed spins."]}, "run_times": {"relaxation_and_ground_state": ["The learned potential PET-MAD, first guess at the structure, which DFT may not use (8 atoms): 16 s on 4 vCPUs (AMD EPYC).", "Our DFT code, r²SCAN single point, 10 runs: from 8 s (8 atoms, 250 k-points, light settings) to 28 s (16 atoms, 128 k-points, spin-polarised, light settings) on 4 vCPUs (AMD EPYC), summing to 2.7 min.", "Our DFT code, r²SCAN single point (16 atoms, 128 k-points, spin-polarised, light settings): 18 s on 16 vCPUs (AMD EPYC).", "Our DFT code, r²SCAN relaxation (8 atoms, 320 k-points, 5 steps): 17 s on 4 vCPUs (AMD EPYC).", "Our DFT code, r²SCAN relaxation (8 atoms, 686 k-points, 4 steps): 10 s on 16 vCPUs (AMD EPYC).", "Our DFT code, r²SCAN single point with band energies (8 atoms, 360 k-points, bands at 186 k-points): 20 s on 4 vCPUs (AMD EPYC).", "Our DFT code, r²SCAN single point with density of states (8 atoms, 128 k-points, 1,024-point k-mesh for the density of states): 15 s on 4 vCPUs (AMD EPYC).", "Our DFT code, r²SCAN+SOC single point with density of states (8 atoms, 128 k-points, 1,024-point k-mesh for the density of states): 18 s on 16 vCPUs (AMD EPYC).", "Together these used 27 vCPU-minutes."]}}